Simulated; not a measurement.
{"formula": "Ba2AgAu6Bi", "space_group": "C2/m", "property": "Bader charges", "method": {"name": "r²SCAN, with Bader's analysis of the density", "program": "our DFT code", "known_error": "In our tests on over 100 crystals, our DFT code's and VASP's mean charges of an element differed by 0.01 e in the median, and by about 0.3 e at most, in perchlorates, where our DFT code's match a calculation with all the electrons."}, "notes": ["Sites are numbered by element in the order of the structure's list, and are given only where an element's atoms differ by 0.05 e or more.", "A Bader charge is not an oxidation state: in a salt it's usually smaller, and in an alloy it also counts how the atoms share the space.", "Our own script averages the atoms' charges, and gives any maximum of the density on a bond between two like atoms of a non-metal or metalloid to those atoms.", "Electrons between the atoms, as in an electride, count as an atom's unless the density has a maximum there.", "The values leave out spin–orbit coupling."], "structure": {"cell": {"a": 13.587, "b": 5.532, "c": 9.785, "beta": 133.45}, "sites": [["Ba", "4i", 0.4634, 0, 0.2081], ["Ag", "2a", 0, 0, 0], ["Au", "4i", 0.1701, 0, 0.4133], ["Au", "8j", 0.2374, 0.2514, 0.2365], ["Bi", "2c", 0, 0, 0.5]], "relaxed_in": "r²SCAN", "starting_structure": "a calculated one from the Alexandria database"}, "values": {"mean_charges_e": {"Ba": 1.42, "Ag": 0.02, "Au": -0.48, "Bi": 0.04}, "charges_of_unlike_sites_e": {"Au1": -0.45, "Au2": -0.5}, "mean_basin_volumes_Å3": {"Ba": 28.0, "Ag": 21.8, "Au": 26.3, "Bi": 31.2}}, "ground_state": {"method": "r²SCAN", "program": "our DFT code", "energy_above_hull_meV_per_atom": 118, "magnetic_order": "none"}, "run_times": {"this_property": ["Our DFT code, r²SCAN single point with Bader charges (10 atoms, 375 k-points): 20 s on 16 vCPUs (Intel Xeon)."]}}